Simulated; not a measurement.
{"formula": "V7Ni", "space_group": "I4/mmm", "property": "altermagnetism and spin splitting", "method": {"name": "r²SCAN", "program": "dft", "known_error": "Its classing of a given order agreed with a second analysis for all 137 antiferromagnets in our tests, so it is as sure as the calculated order and structure."}, "caution": "The crystal's structure or ground state is in some doubt; see the notes after the results.", "structure": {"cell": {"a": 4.164, "c": 11.834}, "sites": [["V", "2a", 0, 0, 0], ["V", "4e", 0, 0, 0.2457], ["V", "8g", 0, 0.5, 0.1255], ["Ni", "2b", 0, 0, 0.5]], "relaxed_in": "r²SCAN", "starting_structure": "a calculated one from the Alexandria database"}, "values": {"is_altermagnet": false, "largest_spin_moment_within_a_sphere_μB": 0.19}, "ground_state": {"method": "r²SCAN", "program": "dft", "energy_above_hull_meV_per_atom": 22, "magnetic_order": "antiferromagnetic", "kind_of_order_is_decided_in_this_method": false}, "notes_on_the_results": {"notes": ["In the calculated order, spins are parallel out to 2.97 Å, and opposed in half of the Ni–Ni pairs at 4.16 Å and in half of the V3–V3 pairs at 4.16 Å. An element's sites are numbered as they come in the structure. The real crystal's pattern can be another.", "It isn't an altermagnet, since a translation takes one spin's atoms to the other's, which makes the two spins' bands the same at every k-point. None of the orders that were searched is one.", "The remaining notes are on the crystal's structure and ground state.", "The magnetic order is undecided, since the lowest states are too close to rank with confidence. Only some starts reach its moments, and DFT often gives such a metal moments that the real one lacks, so this one's may not be real."]}}